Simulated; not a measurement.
{"series": "AlN with 8 Mg on cation sites and 4 X on cation sites, in a cell of 48 formula units, stress-free", "what_changes": "the element X", "about": "These values are gathered from the members' own records, and the series may have further members that aren't given here. A pair of members is compared in the methods that have both. The methods disagree on it if two put it in opposite orders, each by more than any stated margin, and it's otherwise too close to tell if one is within that margin. Signs are counted likewise. A percentage is null where the mean size is within the margin. Agreement between methods doesn't show that they're right.", "quantities": [{"quantity": "the rock salt phase's energy over the wurtzite phase's, in meV per formula unit", "methods_and_checks": ["DFT, from structures that the learned potential PET-MAD proposed. Each semilocal functional has its own relaxations, and any other method is a single point on those of r²SCAN+rVV10. Rock salt's cations are always quasi-random. The nearest checks against measurements follow, for r²SCAN+rVV10. The dopant's share past which rock salt is lower than wurtzite, against where it first appears in films: 33% off on 4 values (mark 25%). This missed our marks. It's 49% against 35 to 40% in AlScN, 37% against 58% in ZnMgO, and 19% against 30% in AlCrN."], "members": [{"member": "Ta", "r²SCAN+rVV10": 183.2, "r²SCAN": 226.9, "PBEsol": 105.7, "LDA": 87.0, "HSE06": 183.4}, {"member": "V", "r²SCAN+rVV10": 197.5, "r²SCAN": 239.9, "PBEsol": 119.0, "LDA": 96.8, "HSE06": 211.2}], "agreement": {"margin": 2.0, "all methods": {"on_each_member's_sign": {"agree": 2, "disagree": 0}, "on_each_pair's_order": {"agree": 1, "disagree": 0}}, "r²SCAN against r²SCAN+rVV10": {"on_each_member's_sign": {"agree": 2, "disagree": 0}, "on_each_pair's_order": {"agree": 1, "disagree": 0}, "mean_difference": 43.1, "mean_absolute_difference_as_percent_of_the_mean_size": 22.6, "mean_absolute_difference_in_changes_between_members_as_percent_of_their_mean_size": 9.1}, "PBEsol against r²SCAN+rVV10": {"on_each_member's_sign": {"agree": 2, "disagree": 0}, "on_each_pair's_order": {"agree": 1, "disagree": 0}, "mean_difference": -78.0, "mean_absolute_difference_as_percent_of_the_mean_size": 41.0, "mean_absolute_difference_in_changes_between_members_as_percent_of_their_mean_size": 7.0}, "LDA against r²SCAN+rVV10": {"on_each_member's_sign": {"agree": 2, "disagree": 0}, "on_each_pair's_order": {"agree": 1, "disagree": 0}, "mean_difference": -98.4, "mean_absolute_difference_as_percent_of_the_mean_size": 51.7, "mean_absolute_difference_in_changes_between_members_as_percent_of_their_mean_size": 31.5}, "HSE06 against r²SCAN+rVV10": {"on_each_member's_sign": {"agree": 2, "disagree": 0}, "on_each_pair's_order": {"agree": 1, "disagree": 0}, "mean_difference": 6.95, "mean_absolute_difference_as_percent_of_the_mean_size": 3.7, "mean_absolute_difference_in_changes_between_members_as_percent_of_their_mean_size": 94.4}}}, {"quantity": "the wurtzite phase's gap, in eV", "methods_and_checks": ["DFT, from structures that the learned potential PET-MAD proposed. Each semilocal functional has its own relaxations, and any other method is a single point on those of r²SCAN+rVV10. The gap counts a defect's level. The nearest checks against measurements follow. The HSE06 gap, against AlScN, AlBN, AlYN and ZnMgO films: 12% off on 13 values (mark 10%); the changes are 39% off; 7 of 8 go the right way. This missed our marks."], "members": [{"member": "Ta", "r²SCAN+rVV10": 2.34, "r²SCAN": 2.35, "PBEsol": 1.99, "LDA": 1.97, "HSE06": 3.17}, {"member": "V", "r²SCAN+rVV10": 1.03, "r²SCAN": 1.04, "PBEsol": 0.85, "LDA": 0.83, "HSE06": 1.98}], "agreement": {"margin": 0.03, "all methods": {"on_each_member's_sign": {"agree": 2, "disagree": 0}, "on_each_pair's_order": {"agree": 1, "disagree": 0}}, "r²SCAN against r²SCAN+rVV10": {"on_each_member's_sign": {"agree": 2, "disagree": 0}, "on_each_pair's_order": {"agree": 1, "disagree": 0}, "mean_difference": 0.01, "mean_absolute_difference_as_percent_of_the_mean_size": 0.6, "mean_absolute_difference_in_changes_between_members_as_percent_of_their_mean_size": 0.0}, "PBEsol against r²SCAN+rVV10": {"on_each_member's_sign": {"agree": 2, "disagree": 0}, "on_each_pair's_order": {"agree": 1, "disagree": 0}, "mean_difference": -0.265, "mean_absolute_difference_as_percent_of_the_mean_size": 15.7, "mean_absolute_difference_in_changes_between_members_as_percent_of_their_mean_size": 13.0}, "LDA against r²SCAN+rVV10": {"on_each_member's_sign": {"agree": 2, "disagree": 0}, "on_each_pair's_order": {"agree": 1, "disagree": 0}, "mean_difference": -0.285, "mean_absolute_difference_as_percent_of_the_mean_size": 16.9, "mean_absolute_difference_in_changes_between_members_as_percent_of_their_mean_size": 13.0}, "HSE06 against r²SCAN+rVV10": {"on_each_member's_sign": {"agree": 2, "disagree": 0}, "on_each_pair's_order": {"agree": 1, "disagree": 0}, "mean_difference": 0.89, "mean_absolute_difference_as_percent_of_the_mean_size": 52.8, "mean_absolute_difference_in_changes_between_members_as_percent_of_their_mean_size": 9.2}}}, {"quantity": "the barrier to uniform reversal by the layered hexagonal structure, in meV per formula unit", "methods_and_checks": ["DFT, from structures that the learned potential PET-MAD proposed. Each semilocal functional has its own relaxations, and any other method is a single point on those of r²SCAN+rVV10. A barrier is its top over the starting state, so it leaves out the larger climb from any lower structure on the way. Barriers have no measured values. The nearest checks against measurements follow, for r²SCAN+rVV10. The steepest slope of a uniform reversal's energy against its polarisation, in stress-free cells, against alloy films' coercive fields: 4.0 times as large on 9 values (mark 50%). This missed our marks. In clamped AlScN it's 6 times. Films switch by nuclei and moving walls. That slope's relative changes, against those of coercive fields: the changes are 39% off; 12 of 14 go the right way. This met our marks."], "members": [{"member": "Ta", "r²SCAN+rVV10": 134.2, "r²SCAN": 143.4, "PBEsol": 107.9, "LDA": 103.2, "HSE06": 133.9}, {"member": "V", "r²SCAN+rVV10": 146.9, "r²SCAN": 156.4, "PBEsol": 119.6, "LDA": 113.3, "HSE06": 155.8}], "agreement": {"margin": 2.0, "all methods": {"on_each_member's_sign": {"agree": 2, "disagree": 0}, "on_each_pair's_order": {"agree": 1, "disagree": 0}}, "r²SCAN against r²SCAN+rVV10": {"on_each_member's_sign": {"agree": 2, "disagree": 0}, "on_each_pair's_order": {"agree": 1, "disagree": 0}, "mean_difference": 9.35, "mean_absolute_difference_as_percent_of_the_mean_size": 6.7, "mean_absolute_difference_in_changes_between_members_as_percent_of_their_mean_size": 2.4}, "PBEsol against r²SCAN+rVV10": {"on_each_member's_sign": {"agree": 2, "disagree": 0}, "on_each_pair's_order": {"agree": 1, "disagree": 0}, "mean_difference": -26.8, "mean_absolute_difference_as_percent_of_the_mean_size": 19.1, "mean_absolute_difference_in_changes_between_members_as_percent_of_their_mean_size": 7.9}, "LDA against r²SCAN+rVV10": {"on_each_member's_sign": {"agree": 2, "disagree": 0}, "on_each_pair's_order": {"agree": 1, "disagree": 0}, "mean_difference": -32.3, "mean_absolute_difference_as_percent_of_the_mean_size": 23.0, "mean_absolute_difference_in_changes_between_members_as_percent_of_their_mean_size": 20.5}, "HSE06 against r²SCAN+rVV10": {"on_each_member's_sign": {"agree": 2, "disagree": 0}, "on_each_pair's_order": {"agree": 1, "disagree": 0}, "mean_difference": 4.3, "mean_absolute_difference_as_percent_of_the_mean_size": 3.3, "mean_absolute_difference_in_changes_between_members_as_percent_of_their_mean_size": 72.4}}}, {"quantity": "the barrier on the lowest free path found, in meV per formula unit", "methods_and_checks": ["DFT, from structures that the learned potential PET-MAD proposed. Each semilocal functional has its own relaxations, and any other method is a single point on those of r²SCAN+rVV10. A barrier is its top over the starting state, so it leaves out the larger climb from any lower structure on the way. On a free path the rows of atoms needn't reverse in step, so its barrier depends on the cell's size. The main method is r²SCAN+rVV10. The other methods have only the saddle that is highest in the main one. Barriers have no measured values. The nearest checks against measurements follow, for r²SCAN+rVV10. The steepest slope of a uniform reversal's energy against its polarisation, in stress-free cells, against alloy films' coercive fields: 4.0 times as large on 9 values (mark 50%). This missed our marks. In clamped AlScN it's 6 times. Films switch by nuclei and moving walls. That slope's relative changes, against those of coercive fields: the changes are 39% off; 12 of 14 go the right way. This met our marks."], "members": [{"member": "Ta", "r²SCAN+rVV10": 81.0, "r²SCAN": 78.1, "PBEsol": 78.4, "LDA": 81.0, "HSE06": 78.3}, {"member": "V", "r²SCAN+rVV10": 82.2, "r²SCAN": 79.6, "PBEsol": 79.1, "LDA": 81.6, "HSE06": 80.4}], "agreement": {"margin": 2.0, "all methods": {"on_each_member's_sign": {"agree": 2, "disagree": 0}, "on_each_pair's_order": {"agree": 0, "disagree": 0, "too_close_to_tell": 1}}, "r²SCAN against r²SCAN+rVV10": {"on_each_member's_sign": {"agree": 2, "disagree": 0}, "on_each_pair's_order": {"agree": 0, "disagree": 0, "too_close_to_tell": 1}, "mean_difference": -2.75, "mean_absolute_difference_as_percent_of_the_mean_size": 3.4, "mean_absolute_difference_in_changes_between_members_as_percent_of_their_mean_size": null}, "PBEsol against r²SCAN+rVV10": {"on_each_member's_sign": {"agree": 2, "disagree": 0}, "on_each_pair's_order": {"agree": 0, "disagree": 0, "too_close_to_tell": 1}, "mean_difference": -2.85, "mean_absolute_difference_as_percent_of_the_mean_size": 3.5, "mean_absolute_difference_in_changes_between_members_as_percent_of_their_mean_size": null}, "LDA against r²SCAN+rVV10": {"on_each_member's_sign": {"agree": 2, "disagree": 0}, "on_each_pair's_order": {"agree": 0, "disagree": 0, "too_close_to_tell": 1}, "mean_difference": -0.3, "mean_absolute_difference_as_percent_of_the_mean_size": 0.4, "mean_absolute_difference_in_changes_between_members_as_percent_of_their_mean_size": null}, "HSE06 against r²SCAN+rVV10": {"on_each_member's_sign": {"agree": 2, "disagree": 0}, "on_each_pair's_order": {"agree": 0, "disagree": 0, "too_close_to_tell": 1}, "mean_difference": -2.25, "mean_absolute_difference_as_percent_of_the_mean_size": 2.8, "mean_absolute_difference_in_changes_between_members_as_percent_of_their_mean_size": null}}}, {"quantity": "the polarisation that reverses by the layered hexagonal structure, in μC/cm²", "methods_and_checks": ["DFT, from structures that the learned potential PET-MAD proposed. Each semilocal functional has its own relaxations, and any other method is a single point on those of r²SCAN+rVV10. The nearest checks against measurements follow, for r²SCAN+rVV10. The polarisation, against the remanent one of AlScN, AlBN, AlYN, AlGdN, GaScN and ZnMgO films: 7% off on 15 values (mark 10%); the changes are 37% off; 6 of 6 go the right way. This met our marks."], "members": [{"member": "Ta", "r²SCAN+rVV10": 127.2, "r²SCAN": 127.2, "PBEsol": 126.1, "LDA": 127.8}, {"member": "V", "r²SCAN+rVV10": 131.2, "r²SCAN": 131.1, "PBEsol": 130.0, "LDA": 132.0}], "agreement": {"margin": 0.3, "all methods": {"on_each_member's_sign": {"agree": 2, "disagree": 0}, "on_each_pair's_order": {"agree": 1, "disagree": 0}}, "r²SCAN against r²SCAN+rVV10": {"on_each_member's_sign": {"agree": 2, "disagree": 0}, "on_each_pair's_order": {"agree": 1, "disagree": 0}, "mean_difference": -0.05, "mean_absolute_difference_as_percent_of_the_mean_size": 0.0, "mean_absolute_difference_in_changes_between_members_as_percent_of_their_mean_size": 2.5}, "PBEsol against r²SCAN+rVV10": {"on_each_member's_sign": {"agree": 2, "disagree": 0}, "on_each_pair's_order": {"agree": 1, "disagree": 0}, "mean_difference": -1.15, "mean_absolute_difference_as_percent_of_the_mean_size": 0.9, "mean_absolute_difference_in_changes_between_members_as_percent_of_their_mean_size": 2.5}, "LDA against r²SCAN+rVV10": {"on_each_member's_sign": {"agree": 2, "disagree": 0}, "on_each_pair's_order": {"agree": 1, "disagree": 0}, "mean_difference": 0.7, "mean_absolute_difference_as_percent_of_the_mean_size": 0.5, "mean_absolute_difference_in_changes_between_members_as_percent_of_their_mean_size": 5.0}}}]}